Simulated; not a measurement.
{"formula": "NbCrIr6", "space_group": "P-6m2", "property": "magnetocrystalline anisotropy and orbital moments", "method": {"name": "r²SCAN with spin–orbit coupling, in the projected form, by second variation, summed by tetrahedra", "program": "dft", "known_error": "On 20 ferromagnetic metals in our tests, given their measured structures and orders, it had the measured easy direction for 16 and the anisotropy constant within a factor of two for 10, but another order can reverse its sign. r²SCAN has no unique form for spins that can tilt. On 60 random magnets with small cells, in the DFT code but with smearing, older PAW data and coarser k-meshes, the spin–orbit part in its multicollinear form, which we trust less, differed from the projected form's by a median of 21%, and had the other sign for 6. In the projected form, second variation came within 10% of self-consistent runs for 56 of the 58 of those that had both."}, "notes": ["In the calculated order, spins are opposed in all of the Cr–Cr pairs at 4.39 Å and in none at 5.49 Å. The real crystal's pattern can be another.", "With so heavy an element, second variation can be a third off a self-consistent result.", "The anisotropy is for 0 K, and includes the dipolar energy. We haven't tested the orbital moments against measurements.", "An element's sites are numbered as they come in the structure.", "The remaining notes are on the crystal's structure and ground state.", "r²SCAN puts the magnetic metals Cr, Fe and Co too low in energy beside many of their compounds, so one that has been made can seem unstable, most of all where that element is among its competing phases.", "r²SCAN can give a metal moments that are too large, or that the real one lacks, and can choose the wrong order."], "structure": {"cell": {"a": 5.494, "c": 4.387}, "sites": [["Nb", "1a", 0, 0, 0], ["Cr", "1d", "1/3", "2/3", 0.5], ["Ir", "3j", 0.4971, 0.5029, 0], ["Ir", "3k", 0.8297, 0.1703, 0.5]], "relaxed_in": "r²SCAN", "starting_structure": "a calculated one from the Open Quantum Materials Database"}, "values": {"anisotropy_constant_MJ_per_m3": 4.23, "anisotropy_energy_meV_per_magnetic_atom": 3.0, "easy_axis": "c", "direction_is_clear_of_the_k_point_error": true, "orbital_moments_μB": {"spins along c": {"Cr": 0.087, "Ir2": 0.031}, "spins along a": {"Cr": 0.073, "Ir2": 0.023}}}, "ground_state": {"method": "r²SCAN", "program": "dft", "energy_above_hull_meV_per_atom": 51, "magnetic_order": "antiferromagnetic"}, "notes_on_the_results": {"notes": ["Spin–orbit coupling is added to the collinear state by second variation. In r²SCAN the spin moments within atomic spheres are Cr ±2.23, Ir2 ±0.05 μB.", "The easy axis is c. Spins at right angles to it, along a, cost 3.03 meV per magnetic atom more, so K = 4.23 MJ/m³, to within about 0.21 from the k-points and how they are summed.", "In meV per magnetic atom, the energy along a less that along c is made of +2.74 from spin–orbit coupling in second variation with smearing, +0.29 from removing the smearing and −0.01 from the dipolar fields between the atoms (without a sample's shape). Half the change in each element's spin–orbit energy is Nb +0.07, Cr −0.33, Ir +3.32. That splits what two elements cause together equally between them, and would add up to the first part if second order were exact.", "Orbital moments are means over a site's atoms, projected on orthogonalised (Löwdin) atomic orbitals, in second variation, and positive where parallel to the atom's spin.", "The dipolar part is summed over the spin density of the run without spin–orbit coupling. It leaves out each atom's field on itself, taking an atom to be all the points that lie nearest to it.", "In its projected form, r²SCAN sees the spin density only along the direction that is being tested, so a tilt of the spins away from that direction has no exchange field.", "The finest k-mesh has 1,960 points. The directions' energies are summed on it by tetrahedra, which have no smearing but converge more slowly with the k-mesh. The density, the spin and orbital moments and the elements' shares have a Gaussian smearing of 0.1 eV. The PAW data and the cutoff, of 627 eV, are the defaults of the DFT code."]}, "run_times": {"this_property": ["r²SCAN single point (16 atoms, 245 k-points, spin-polarised): 42 s on 8 vCPUs (Intel Xeon).", "NumPy and SciPy, dipolar sum over the spin density: 9 s on 8 vCPUs (Intel Xeon).", "r²SCAN single point with force-theorem magnetic anisotropy, continued from the converged state (16 atoms, 245 k-points, 1,960-point k-mesh for the non-self-consistent bands, spin-polarised): 8.7 min on 8 vCPUs (Intel Xeon).", "Together these used 76 vCPU-minutes."]}}